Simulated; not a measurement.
{"series": "Crystals of M(C12H22N3)(Me)2 (C12H22N3 is CN(C)Cc1ccc(CNC(C)(C)C)[n-]1; Me is [CH3-])", "what_changes": "the metal M, or the crystal's form", "about": "These values are gathered from the members' own records, and the series may have further members that aren't given here. A pair of members is compared in the methods that have both. The methods disagree on it if two put it in opposite orders, each by more than any stated margin, and it's otherwise too close to tell if one is within that margin. Signs are counted likewise. A percentage is null where the mean size is within the margin. Agreement between methods doesn't show that they're right.", "quantities": [{"quantity": "the static energy of sublimation, in kJ/mol", "methods_and_checks": ["Plane-wave PAW DFT in VASP 6.6.1, at 520 eV, without spin–orbit coupling. rev-vdW-DF2 relaxed the crystal, with its cell and in its starting symmetry unless a mode at Γ proved clearly unstable, and the free molecule. r²SCAN-D4, r²SCAN+rVV10 and, in all but the dearest crystals, PBE0-D4 are single points on those structures. The compound is taken to stay this crystal and to evaporate whole: melting, other crystal forms, the loss of a ligand and decomposition weren't calculated, so a value doesn't show that it can be sublimed. In a check against measurements, rev-vdW-DF2 met our marks for enthalpies and temperatures, but missed our mark for changes between like compounds. They're mostly halides, carbonyls, cyclopentadienyls and β-diketonates, with no amide or alkoxide. Some vibrations, single points and gases' shapes were redone after its first scores. On 69 measured crystals the enthalpy's mean error was 13% in rev-vdW-DF2, 13% in r²SCAN-D4, 19% in r²SCAN+rVV10 and 11% in PBE0-D4, with biases of +8%, +3%, +17% and +3%. Part of that is the measurements', as two of one compound differ by 13% on average, in the 39 that have several. In rev-vdW-DF2 the change between 92 like pairs was off by 14 kJ/mol (81% of its mean size), with the right sign in 40 of the 53 changes of 10 kJ/mol or more. On 29, the kelvins at which a measured pressure is reached were off by 8%, 12%, 8% and 12%, in that order of methods, and the pressures by a mean 1.0, 1.6, 1.0 and 1.7 powers of ten. For the 16 metal-organics, hypothetical packings included, log10 of the calculated pressure over the measured one averaged +1.2, +1.9, +0.1 and +2.4, and 9 M(acac)3's entropies of sublimation were 12 to 20% too high, which r²SCAN+rVV10's high enthalpies offset. Hypothetical packings were off by 24% in 25 enthalpies and 15% in 6 temperatures, in rev-vdW-DF2. The worst temperature, ZrBr4's, was off by -44%."], "members": [{"member": "Al(C12H22N3)(Me)2 in P2_1/c, COD 7023289", "rev-vdW-DF2": 123.7, "r²SCAN-D4": 111.9, "r²SCAN+rVV10": 125.7, "PBE0-D4": 108.2}, {"member": "Ga(C12H22N3)(Me)2 in P2_1/c, hypothetical, packed as its analogue in COD 7023289", "note": "In the gas Ga–N is over 6% from the crystal's length, so the molecule's own bonding changes as it leaves.", "rev-vdW-DF2": 122.4, "r²SCAN-D4": 114.2, "r²SCAN+rVV10": 126.5, "PBE0-D4": 112.1}, {"member": "In(C12H22N3)(Me)2 in P2_1/c, hypothetical, packed as its analogue in COD 7023289", "note": "In is larger than Al, and has few and small ligands here, so the real compound may well form bridges, and be far less volatile.", "rev-vdW-DF2": 124.4, "r²SCAN-D4": 115.3, "r²SCAN+rVV10": 129.4, "PBE0-D4": 112.8}], "agreement": {"margin": 2.0, "all methods": {"on_each_member's_sign": {"agree": 3, "disagree": 0}, "on_each_pair's_order": {"agree": 0, "disagree": 0, "too_close_to_tell": 3}}, "r²SCAN-D4 against rev-vdW-DF2": {"on_each_member's_sign": {"agree": 3, "disagree": 0}, "on_each_pair's_order": {"agree": 0, "disagree": 0, "too_close_to_tell": 3}, "mean_difference": -9.7, "mean_absolute_difference_as_percent_of_the_mean_size": 7.9, "mean_absolute_difference_in_changes_between_members_as_percent_of_their_mean_size": null}, "r²SCAN+rVV10 against rev-vdW-DF2": {"on_each_member's_sign": {"agree": 3, "disagree": 0}, "on_each_pair's_order": {"agree": 0, "disagree": 0, "too_close_to_tell": 3}, "mean_difference": 3.7, "mean_absolute_difference_as_percent_of_the_mean_size": 3.0, "mean_absolute_difference_in_changes_between_members_as_percent_of_their_mean_size": null}, "PBE0-D4 against rev-vdW-DF2": {"on_each_member's_sign": {"agree": 3, "disagree": 0}, "on_each_pair's_order": {"agree": 0, "disagree": 0, "too_close_to_tell": 3}, "mean_difference": -12.5, "mean_absolute_difference_as_percent_of_the_mean_size": 10.1, "mean_absolute_difference_in_changes_between_members_as_percent_of_their_mean_size": null}}}]}